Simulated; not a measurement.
{"formula": "CaRh3GaGe", "space_group": "P-6m2", "property": "plasma frequency and Fermi velocity", "method": {"name": "r²SCAN", "program": "The DFT code and BoltzTraP2 26.3.1", "known_error": "In our tests on 28 metals, its plasma frequencies missed the measured ones by 13% in the median and were mostly too high, most of all in the magnets Fe and FeSn, at 1.7 and 2.6 times the measured."}, "notes": ["BoltzTraP2 interpolated the bands from 2550 irreducible k-points. The sums over the Fermi surface are at 300 K, without spin–orbit coupling. The plasma frequency is Drude's, unscreened. All electrons are taken to have one mean free path λ, which isn't calculated. Correlations that make electrons heavier are left out."], "values": {"plasma_frequency_eV": 5.56, "rms_fermi_velocity_1e5_m_per_s": 6.83, "resistivity_times_mean_free_path_1e-16_ohm_m2": 11.9, "lowest_plasma_frequency_eV": 3.03, "highest_plasma_frequency_eV": 8.62, "resistivity_times_mean_free_path_along_best_axis_1e-16_ohm_m2": 5.3, "resistivity_times_mean_free_path_along_worst_axis_1e-16_ohm_m2": 31.1}, "structure": {"cell": {"a": 5.653, "c": 3.705}, "sites": [["Ca", "1a", 0, 0, 0], ["Rh", "3k", 0.5009, 0.4991, 0.5], ["Ga", "1c", "1/3", "2/3", 0], ["Ge", "1e", "2/3", "1/3", 0]], "relaxed_in": "r²SCAN", "starting_structure": "a calculated one from the Open Quantum Materials Database"}, "ground_state": {"method": "r²SCAN", "program": "dft", "energy_above_hull_meV_per_atom": 4, "magnetic_order": "none"}, "notes_on_the_results": {"notes": ["The plasma frequency is 3.03 eV in the ab plane and 8.62 along c, with a root mean square of 5.56. On their own k-mesh, these sums have 0.43 states per eV and atom at the Fermi level.", "The resistivity times λ is 31.1 × 10⁻¹⁶ Ω m² in the ab plane and 5.30 along c, with a harmonic mean of 11.9."]}, "run_times": {"this_property": ["r²SCAN single point with band energies, 6 runs (6 atoms, 539 k-points): from 19 s (bands at 70 k-points) to 54 s (bands at 320 k-points) on 4 vCPUs (AMD EPYC), summing to 3.5 min.", "r²SCAN single point with band energies, 4 runs (6 atoms, 539 k-points): from 9 s (bands at 390 k-points) to 26 s (bands at 1,275 k-points) on 16 vCPUs (AMD EPYC), summing to 78 s.", "BoltzTraP2, band interpolation and Boltzmann transport, 5 runs (6 atoms, 4 bands): from 5 s (70 irreducible k-points) to 52 s (2,550 irreducible k-points) on 4 vCPUs (Intel Xeon), summing to 83 s.", "Together these used 40 vCPU-minutes."]}}